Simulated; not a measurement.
{"formula": "HfNi5Ge", "space_group": "P4/mmm", "property": "electric field gradients and quadrupole couplings", "method": {"name": "r²SCAN", "program": "our DFT code", "known_error": "In our tests on 74 crystals, 83 quadrupole couplings of various elements lay typically 10% from the measured ones, and within 25% four times in five, though small ones can be far off."}, "notes": ["The gradients are for atoms at rest. Vzz is the tensor's principal value of largest size. A coupling is the size of eQVzz/h, for the isotope's tabulated quadrupole moment Q (Stone, IAEA, INDC(NDS)-0833, 2021). A site's number counts its element's sites in the structure's order.", "Spin–orbit coupling is left out, which can move the gradients at and beside Hf. In our tests it moved some heavy elements' by next to nothing, and Bi's in Bi₂Se₃ by over half."], "caution": "Some of these results are doubtful; see the notes after them.", "values": {"sites": {"Hf": {"Vzz_1e21_V_per_m2": 2.63, "asymmetry": 0.0, "isotope": "177Hf", "quadrupole_coupling_size_MHz": 214, "highest_NQR_line_MHz": 45.8}, "Ni1": {"Vzz_1e21_V_per_m2": -2.89, "asymmetry": 0.0, "isotope": "61Ni", "quadrupole_coupling_size_MHz": 11.3, "highest_NQR_line_MHz": 5.66}, "Ni2": {"Vzz_1e21_V_per_m2": -1.17, "asymmetry": 0.45, "isotope": "61Ni", "quadrupole_coupling_size_MHz": 4.58, "highest_NQR_line_MHz": 2.37}, "Ge": {"Vzz_1e21_V_per_m2": 3.3, "asymmetry": 0.0, "Vzz_axis": "along c", "isotope": "73Ge", "quadrupole_coupling_size_MHz": 15.7, "highest_NQR_line_MHz": 2.61}}}, "structure": {"cell": {"a": 3.717, "c": 6.508}, "sites": [["Hf", "1a", 0, 0, 0], ["Ni", "1c", 0.5, 0.5, 0], ["Ni", "4i", 0, 0.5, 0.2811], ["Ge", "1d", 0.5, 0.5, 0.5]], "relaxed_in": "r²SCAN", "starting_structure": "a calculated one from the Alexandria database"}, "ground_state": {"method": "r²SCAN", "program": "our DFT code", "energy_above_hull_meV_per_atom": 76, "magnetic_order": "none"}, "notes_on_the_results": {"notes": ["By Löwdin's projections, Ge's p orbital along the axis of Vzz holds 1.07 electrons, and the two across it 1.13 each on average. These counts move charge from anions to cations, so they compare only between sites with like neighbours, and to about 0.03 electron. In our tests an imbalance of under 0.2 electron followed the gradient poorly.", "The gradient at Ni1 and Ni2 is less sure than the known error says. In our repeats of gradients over 0.3 × 10²¹ V/m² that passed our other checks, our DFT code's and VASP's sizes differed by over a quarter at 17 of 48 sites of Ni and 12 of 44 of Ir, against 4% of all others.", "At Hf, Ni1 and Ni2, a coarser mesh of k-points may change the gradient by up to a quarter, or by 0.04 × 10²¹ V/m² where it is small."]}, "run_times": {"this_property": ["Our DFT code, r²SCAN single point with electric field gradients (7 atoms, 4,356 k-points): 14 s on 16 vCPUs (AMD EPYC).", "Our DFT code, r²SCAN single point with electric field gradients (7 atoms, 2,016 k-points): 53 s on 4 vCPUs (Intel Xeon).", "Our DFT code, r²SCAN single point (7 atoms, 968 k-points): 42 s on 4 vCPUs (Intel Xeon).", "Together these used 10 vCPU-minutes."]}}